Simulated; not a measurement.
{"formula": "ZnS", "space_group": "P3m1", "property": "Bader charges", "method": {"name": "r²SCAN, with Bader's analysis of the density", "program": "our DFT code", "known_error": "In our tests on over 100 crystals, our DFT code's and VASP's mean charges of an element differed by 0.01 e in the median, and by about 0.3 e at most, in perchlorates, where our DFT code's match a calculation with all the electrons."}, "notes": ["A Bader charge is not an oxidation state: in a salt it's usually smaller, and in an alloy it also counts how the atoms share the space.", "Our own script averages the atoms' charges, and gives any maximum of the density on a bond between two like atoms of a non-metal or metalloid to those atoms.", "The remaining notes are on the crystal's structure and ground state.", "The gap in r²SCAN is typically 20 to 30% too narrow, by our tests."], "structure": {"cell": {"a": 3.81, "c": 24.91}, "sites": [["Zn", "1a", 0, 0, 0], ["Zn", "1a", 0, 0, 0.2504], ["Zn", "1a", 0, 0, 0.6253], ["Zn", "1b", "1/3", "2/3", 0.1251], ["Zn", "1b", "1/3", "2/3", 0.3755], ["Zn", "1b", "1/3", "2/3", 0.7502], ["Zn", "1c", "2/3", "1/3", 0.5004], ["Zn", "1c", "2/3", "1/3", 0.8751], ["S", "1a", 0, 0, 0.0937], ["S", "1a", 0, 0, 0.3442], ["S", "1a", 0, 0, 0.719], ["S", "1b", "1/3", "2/3", 0.2189], ["S", "1b", "1/3", "2/3", 0.4691], ["S", "1b", "1/3", "2/3", 0.8439], ["S", "1c", "2/3", "1/3", 0.594], ["S", "1c", "2/3", "1/3", 0.9688]], "relaxed_in": "r²SCAN", "starting_structure": "a calculated one from the Materials Project"}, "values": {"mean_charges_e": {"Zn": 0.97, "S": -0.97}, "mean_basin_volumes_Å3": {"Zn": 13.1, "S": 26.0}}, "ground_state": {"method": "r²SCAN", "program": "our DFT code", "energy_above_hull_meV_per_atom": 0, "magnetic_order": "none"}, "run_times": {"this_property": ["Our DFT code, r²SCAN single point with Bader charges (16 atoms, 144 k-points): 28 s on 4 vCPUs (AMD EPYC)."]}}